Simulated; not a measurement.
{"material": "perovskite SrTiO₃ with 6 Pb for Sr in 8 formula units, with its cations in a quasi-random order, stress-free", "wanted": "its permittivity, soft modes and gap, as a capacitor's dielectric", "series": ["perovskite SrTiO₃ with 6 M for Sr in 8 formula units, with its cations in a quasi-random order, stress-free: M changes", "perovskite SrTiO₃ with n times 1 Pb for Sr, with its cations in a quasi-random order, stress-free: the share changes", "perovskite ATiO₃ with 6 Pb for A in 8 formula units, with its cations in a quasi-random order, stress-free: A changes"], "method": "Plane-wave PAW DFT in VASP 6.6.1 (a patched build, r10), at 0 K and without spin, in a neutral periodic cell, Sr₂Pb₆Ti₈O₂₄. It has a cutoff of 600 eV, mostly the GW potentials, a correction for Pulay stress, and 8 k-points, moved a quarter of a step off Γ. Its cations' order is the one in that cell whose pair correlations are nearest to a random alloy's. The learned potential PET-MAD searched for distortions from 34 shaken starts, and PBEsol relaxed its lowest 2 minima and went on from the lowest. As the cell repeats, its remaining Sr atoms form endless rows of sites under 4 Å apart. Each functional relaxed the atoms and the lattice itself, and went on downhill wherever a vibration at Γ was unstable, alone or with a strain, whose stiffness was taken from the learned potential. So only distortions with this cell's period were tried. Force constants are by central differences: along all 117 directions in PBEsol, and along the soft and polar ones (18 in r²SCAN+rVV10 and 23 in the LDA) in the others, with PBEsol's between the rest. Optical permittivities and Born charges are by perturbation theory, which VASP doesn't have for meta-GGAs. So each permittivity that is labelled r²SCAN+rVV10 has that functional's structure and forces, but PBEsol's optical part and Born charges on that structure. For fields of 1 MV/cm, the atoms are relaxed at fixed strain under the field's forces on their zero-field Born charges, with the symmetry that the field leaves. Gaps are on a finer mesh through Γ. A hybrid's is for the r²SCAN+rVV10 structure, as PBEsol's gap there plus the hybrid's change from it on a coarse mesh. The dielectric-dependent hybrid is PBE0 with its share of exact exchange set to 1 over PBEsol's mean optical permittivity there.", "definitions": "Permittivities are relative and at fixed strain, for one domain with classical ions at 0 K, and have no part from moving walls, hopping defects or carriers. a, b and c are the conventional axes of the ideal perovskite structure, as this cell deforms them. Where it shears them, values along a, b and c are along the three perpendicular directions that lie nearest to them. A mean is a third of the trace. A numerical range is for every force constant being 0.1 eV/Å² stiffer or softer, and a permittivity is given as over a value where a direction that carries a dipole is too flat to resolve. The permittivity between two fields is the change in electric displacement over the change in field, each applied to the relaxed cell. An axis's soft mode is the lowest transverse vibration that gives at least a tenth of the ions' permittivity along it, or else the one that gives most. Where several give about a tenth, a slight change in the forces can change which that is. A negative frequency is an imaginary one. A polar distortion is one that allows a polarisation which the ions on their ideal sites wouldn't, and may be only a dopant's off-centring. Shifts are from the nearest ideal sites, less the anions' mean shift. Their polarisation has no part from the electrons, and includes that of the atoms that move around a dopant or vacancy, which isn't ferroelectricity. Space groups hold within 0.012 Å, and coordinations are Hoppe's effective ones. A cell's framework is the bonds of the cations on Ti's sites, up to 1.3 times each one's mean length. The cell counts as its phase while it keeps most of the ideal framework's bonds, gains few others, and keeps roughly its shape, so it may be tilted, distorted, or rebuilt around a dopant.", "known_errors": ["Against measurements, where the first method is judged by marks that were set beforehand. In these checks alone, a cell with any polar distortion counts as having a 1/ε of 0, since none of the measured crystals is ferroelectric.", "1/ε of titanates and KTaO₃ at room temperature, in r²SCAN+rVV10, PBEsol and the LDA: 5 values are off by a mean 46%, 61% and 32%, or with signs −43%, −61% and −12% (mark 20%). That misses. Scored again afterwards, with each polar cell's own permittivity: 5 values are off by a mean 36%, 42% and 32%, or with signs −33%, −41% and −12%.", "1/ε of rutile, titanates and BaZrO₃ under 50 K, in r²SCAN+rVV10, PBEsol and the LDA: 6 values are off by a mean 32%, 49% and 31%, or with signs −27%, −49% and −2.7% (mark 20%). That misses.", "1/ε between undoped oxides or their axes, in r²SCAN+rVV10, PBEsol and the LDA: 20 changes are off by 23%, 24% and 26% of their mean size (mark 50%); the sign is right in 20, 20 and 20 of 20 (mark 80%). That passes. Scored again afterwards, with each polar cell's own permittivity: 20 changes are off by 24%, 26% and 26% of their mean size; the sign is right in 20, 19 and 20 of 20.", "1/ε with doping or alloying, in rutile, perovskites and MgO, where Al in rutile has only a sign, in r²SCAN+rVV10, PBEsol and the LDA: 7 changes are off by 132%, 122% and 136% of their mean size (mark 50%); the sign is right in 8, 5 and 7 of 10 (mark 80%). That misses. Scored again afterwards, with each polar cell's own permittivity: 7 changes are off by 62%, 72% and 63% of their mean size; the sign is right in 8, 6 and 7 of 10.", "Whether a crystal, alloy or strained film is ferroelectric when cold, in r²SCAN+rVV10, PBEsol and the LDA: it's right in 17, 15 and 17 of 19 (mark 80%). That passes.", "SrTiO₃'s permittivity between ±1 MV/cm at room temperature, from a fit that is probably extrapolated, and which of two directions in rutile a field lowers more, in r²SCAN+rVV10, PBEsol and the LDA: 1 value is off by 39%, 54% and 17%, or with signs 39%, 54% and 17% (mark 30%); the sign is right in 1, 1 and 1 of 1 (mark 100%). That misses.", "Undoped oxides' soft modes at room temperature, in r²SCAN+rVV10, PBEsol and the LDA: 11 values are off by a mean 17%, 27% and 15%, or with signs −14%, −27% and −9% (mark 15%). That misses.", "Undoped oxides' lattice constants at room temperature, in r²SCAN+rVV10, PBEsol and the LDA: 12 values are off by a mean 0.2%, 0.3% and 1.2%, or with signs −0.2%, −0.3% and −1.2% (mark 0.5%). That passes.", "Undoped oxides' optical permittivity, which for the first method is PBEsol's on its structure, in r²SCAN+rVV10, PBEsol and the LDA: 7 values are off by a mean 15%, 16% and 15%, or with signs 15%, 16% and 15% (mark 10%). That misses.", "Undoped oxides' gaps, mostly optical ones, in HSE06, the dielectric-dependent hybrid, r²SCAN+rVV10, PBEsol and the LDA: 18 values are off by a mean 8%, 6%, 29%, 42% and 40%, or with signs −2.6%, 3.0%, −29%, −42% and −40% (mark 10%); 11 changes are off by 38%, 20%, 38%, 48% and 43% of their mean size (mark 50%); the sign is right in 10, 11, 10, 9 and 10 of 11 (mark 80%). That passes.", "Undoped SrTiO₃ is slightly ferroelectric here in r²SCAN+rVV10 and PBEsol, but not in the LDA, so a change that undoes this can raise its permittivity. The real crystal isn't polar even when cold, because of its ions' quantum motion, which is left out here.", "A ferroelectric cell's permittivity is that of one frozen domain. So a dopant or strain that makes it more polar can lower it here, and yet raise it at room temperature, by bringing the Curie point nearer. No such permittivity has a check against measurements.", "A finer k-mesh moved a soft mode's force constant by up to 0.1 eV/Å² in rutile, anatase and SrTiO₃, which is about 3% of a permittivity of 100, and 30% of one of 1,000. Equivalent axes can differ by as much. Four cases were repeated whole on finer meshes, which moved their gaps by under 1%.", "In the first 63 repeats in Quantum ESPRESSO, with other potentials, PBEsol's 1/ε differed by a median 3%. Soft crystals differed more: KTaO₃'s permittivity was about 330 here and 2,500 there, and BaO's 109 and 75.", "A doped cell is one arrangement, and not an average over them. So the arrangement, and the cell's shape, can decide the sign of a change, and of a trend with the share.", "The learned potential slightly favours polar forms. Of the first 135 cells that were searched again from another seed, two ended lower, by 1 and 4 meV per formula unit. "], "doubts": ["Some of these results are doubtful; see the notes after them."], "static_permittivity_along_a_b_c": {"r²SCAN+rVV10": [156, 156, 30.5], "PBEsol": [152, 152, 30.5], "LDA": [272, 272, 40.2]}, "mean_static_permittivity": {"r²SCAN+rVV10": 114, "PBEsol": 111, "LDA": 195}, "optical_permittivity_along_a_b_c": {"PBEsol on the r²SCAN+rVV10 structure": [7.09, 7.09, 6.5], "PBEsol": [7.07, 7.07, 6.47], "LDA": [7.32, 7.32, 6.8]}, "along b (the most polarisable axis in PBEsol)": {"static_permittivity's_numerical_range": {"r²SCAN+rVV10": [145, 168], "PBEsol": [142, 163], "LDA": [242, 311]}, "permittivity_between_fields_of_±1_MV_per_cm": {"r²SCAN+rVV10": 148, "PBEsol": 145, "LDA": 233}, "polarisation_gained_in_each_field_uC_per_cm2": {"r²SCAN+rVV10": [13.02, 13.02], "PBEsol": [12.76, 12.76], "LDA": [20.51, 20.51]}, "energy_stored_in_each_field_J_per_cm3": {"r²SCAN+rVV10": [6.31, 6.31], "PBEsol": [6.19, 6.19], "LDA": [9.46, 9.46]}}, "soft_mode_along_a_b_c_per_cm": {"r²SCAN+rVV10": [69, 69, 144], "PBEsol": [69, 69, 140], "LDA": [53, 53, 96]}, "its_share_of_the_ions'_permittivity": {"r²SCAN+rVV10": [0.39, 0.39, 0.55], "PBEsol": [0.33, 0.33, 0.57], "LDA": [0.23, 0.23, 0.12]}, "the_cell's_lowest_and_highest_optical_vibration_per_cm": {"PBEsol": [53, 810]}, "gap_eV": {"r²SCAN+rVV10": 1.98, "PBEsol": 1.62, "LDA": 1.48, "HSE06": 2.86, "dielectric-dependent hybrid": 2.77}, "dielectric-dependent_hybrid's_share_of_exact_exchange": 0.145, "space_group": {"r²SCAN+rVV10": "P4mm, with a polar distortion", "PBEsol": "P4mm, with a polar distortion", "LDA": "P4mm, with a polar distortion"}, "a_b_c_A": {"r²SCAN+rVV10": [3.892, 3.892, 4.081], "PBEsol": [3.884, 3.884, 4.091], "LDA": [3.863, 3.863, 3.983]}, "angles_deg": {"r²SCAN+rVV10": [90.0, 90.0, 90.0], "PBEsol": [90.0, 90.0, 90.0], "LDA": [90.0, 90.0, 90.0]}, "volume_per_formula_unit_A3": {"r²SCAN+rVV10": 61.82, "PBEsol": 61.71, "LDA": 59.42}, "mean_polar_shift_of_Ti_along_a_b_c_A": {"r²SCAN+rVV10": [0.0, 0.0, -0.268], "PBEsol": [0.0, 0.0, -0.275], "LDA": [0.0, 0.0, -0.219]}, "polarisation_of_the_ions'_shifts_by_formal_charges_uC_per_cm2": {"r²SCAN+rVV10": 47.3, "PBEsol": 48.8, "LDA": 40.6}, "mean_angle_at_the_anions_that_join_octahedra_deg": {"r²SCAN+rVV10": 168.5, "PBEsol": 168.1, "LDA": 170.1}, "what_explains_them_in_r²SCAN+rVV10": {"by_element": {"Pb": {"mean_bond_A": 2.664, "shortest_bond_A": 2.507, "coordination": 8.7, "largest_shift_A": 0.44, "mean_PBEsol_born_charge_along_a_b_c_e": [3.66, 3.66, 3.56]}, "Sr": {"mean_bond_A": 2.727, "shortest_bond_A": 2.644, "coordination": 11.0, "largest_shift_A": 0.24, "mean_PBEsol_born_charge_along_a_b_c_e": [2.76, 2.76, 2.61]}, "Ti": {"mean_bond_A": 1.925, "shortest_bond_A": 1.788, "coordination": 5.1, "largest_shift_A": 0.27, "mean_PBEsol_born_charge_along_a_b_c_e": [6.45, 6.45, 5.37]}, "O": {"largest_shift_A": 0.06, "mean_PBEsol_born_charge_along_a_b_c_e": [-3.3, -3.3, -2.9]}}, "framework's_bonds": {"ideal": 48, "lost": 0, "new": 0}, "valence_edge": {"over_the_mean_potential_at_the_oxygen_cores_eV": 122.94, "elements'_shares": {"O": 0.66, "Pb": 0.33}}, "conduction_edge": {"over_the_mean_potential_at_the_oxygen_cores_eV": 124.92, "elements'_shares": {"Ti": 0.97}}}, "changes": {"from": "perovskite SrTiO₃, stress-free", "1000 over the mean static permittivity": {"r²SCAN+rVV10": 7.3, "PBEsol": 5.9, "LDA": 3.6, "methods_agree_on_the_sign": "yes"}, "the permittivity between fields of ±1 MV/cm along the most polarisable axis": {"r²SCAN+rVV10": -91.0, "PBEsol": -122.0, "LDA": 38.0, "methods_agree_on_the_sign": "no"}, "the gap, in eV": {"r²SCAN+rVV10": -0.4, "PBEsol": -0.5, "LDA": -0.5, "HSE06": -0.63, "dielectric-dependent hybrid": -0.65, "methods_agree_on_the_sign": "yes"}}, "r²SCAN+rVV10_structure": {"cell_A": [[7.784, 0.0, 0.0], [0.0, 7.784, 0.0], [0.0, 0.0, 8.162]], "fractional_positions": {"Pb": "0.0000 0.0000 0.9622; 0.0000 0.0000 0.4622; 0.0000 0.5000 0.9649; 0.0000 0.5000 0.4649; 0.5000 0.0000 0.9649; 0.5000 0.0000 0.4649", "Sr": "0.5000 0.5000 0.9865; 0.5000 0.5000 0.4865", "Ti": "0.2516 0.2516 0.2330; 0.2516 0.2516 0.7330; 0.2516 0.7484 0.2330; 0.2516 0.7484 0.7330; 0.7484 0.2516 0.2330; 0.7484 0.2516 0.7330; 0.7484 0.7484 0.2330; 0.7484 0.7484 0.7330", "O": "0.2553 0.2553 0.0140; 0.0000 0.2503 0.2689; 0.2503 0.0000 0.2689; 0.2553 0.2553 0.5140; 0.0000 0.2503 0.7689; 0.2503 0.0000 0.7689; 0.2553 0.7447 0.0140; 0.0000 0.7497 0.2689; 0.2528 0.5000 0.2644; 0.2553 0.7447 0.5140; 0.0000 0.7497 0.7689; 0.2528 0.5000 0.7644; 0.7447 0.2553 0.0140; 0.5000 0.2528 0.2644; 0.7497 0.0000 0.2689; 0.7447 0.2553 0.5140; 0.5000 0.2528 0.7644; 0.7497 0.0000 0.7689; 0.7447 0.7447 0.0140; 0.5000 0.7472 0.2644; 0.7472 0.5000 0.2644; 0.7447 0.7447 0.5140; 0.5000 0.7472 0.7644; 0.7472 0.5000 0.7644"}}, "notes_on_the_results": {"doubts": ["In r²SCAN+rVV10, PBEsol and the LDA the cell is polar, so its permittivity may be a frozen ferroelectric's, and far from that at room temperature."]}, "run_times": ["a search with the learned potential PET-MAD, 3 runs (20 to 40 atoms): 76 to 162 s each on 16 vCPUs (AMD EPYC).", "PBEsol relaxation in VASP, 3 runs (40 atoms): 302 to 905 s each on 32 vCPUs (AMD EPYC, Intel Xeon).", "PBEsol forces on displaced atoms in VASP, 2 runs (40 atoms): 1,535 to 1,860 s each on 32 vCPUs (AMD EPYC, Intel Xeon).", "r²SCAN+rVV10 relaxation in VASP (40 atoms): 1,338 s on 32 vCPUs (AMD EPYC).", "PBEsol permittivity and Born charges by perturbation theory in VASP, 2 runs (40 atoms): 2,854 to 3,033 s each on 32 vCPUs (AMD EPYC).", "r²SCAN+rVV10 forces on displaced atoms in VASP, 2 runs (40 atoms): 1,132 to 1,176 s each on 32 vCPUs (AMD EPYC).", "r²SCAN+rVV10 relaxation under constant forces in VASP (40 atoms): 1,819 s on 32 vCPUs (AMD EPYC).", "r²SCAN+rVV10 levels on a fine mesh in VASP (40 atoms): 979 s on 32 vCPUs (AMD EPYC).", "PBEsol relaxation under constant forces in VASP (40 atoms): 524 s on 32 vCPUs (AMD EPYC).", "PBEsol levels on a fine mesh in VASP, 2 runs (40 atoms): 649 to 695 s each on 32 vCPUs (AMD EPYC, Intel Xeon).", "LDA relaxation in VASP (40 atoms): 858 s on 32 vCPUs (AMD EPYC).", "LDA forces on displaced atoms in VASP, 2 runs (40 atoms): 311 to 942 s each on 32 vCPUs (AMD EPYC).", "LDA permittivity and Born charges by perturbation theory in VASP (40 atoms): 3,471 s on 32 vCPUs (AMD EPYC).", "LDA relaxation under constant forces in VASP (40 atoms): 564 s on 32 vCPUs (AMD EPYC).", "LDA levels on a fine mesh in VASP (40 atoms): 730 s on 32 vCPUs (AMD EPYC).", "HSE06 single point in VASP, 3 runs (20 to 40 atoms): 371 to 1,405 s each on 32 vCPUs (AMD EPYC, Intel Xeon).", "dielectric-dependent hybrid single point in VASP (40 atoms): 1,265 s on 32 vCPUs (AMD EPYC).", "PBEsol relaxation in VASP, 4 runs (20 atoms): 95 to 377 s each on 16 vCPUs (AMD EPYC).", "PBEsol forces on displaced atoms in VASP, 3 runs (20 atoms): 895 to 1,289 s each on 16 vCPUs (AMD EPYC).", "r²SCAN+rVV10 relaxation in VASP, 3 runs (20 atoms): 293 to 1,237 s each on 16 vCPUs (AMD EPYC).", "PBEsol permittivity and Born charges by perturbation theory in VASP, 2 runs (20 atoms): 1,308 to 1,710 s each on 16 vCPUs (AMD EPYC).", "r²SCAN+rVV10 forces on displaced atoms in VASP, 5 runs (20 atoms): 593 to 840 s each on 16 vCPUs (AMD EPYC, Intel Xeon).", "LDA relaxation in VASP, 2 runs (20 atoms): 854 to 856 s each on 16 vCPUs (AMD EPYC).", "LDA forces on displaced atoms in VASP, 3 runs (20 atoms): 135 to 1,448 s each on 16 vCPUs (AMD EPYC).", "PBEsol levels on a fine mesh in VASP, 2 runs (20 atoms): 129 to 176 s each on 16 vCPUs (AMD EPYC, Intel Xeon)."]}